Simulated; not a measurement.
{"formula": "ZnMoO4·H2O", "space_group": "C2/c", "property": "effective masses", "method": {"name": "r²SCAN without spin–orbit coupling or phonons, as the bare bands' conductivity masses, averaged over each edge's carriers at 300 K", "program": "The DFT code and BoltzTraP2 26.3.1", "known_error": "We have no test on bands as narrow as its holes', whose masses depend strongly on the functional, and whose real carriers often hop as small polarons, while in our tests the electrons' masses of 12 semiconductors were 8% off HSE06's."}, "notes": ["A carrier's mass is the harmonic mean over directions.", "The distance to the next band is the least at one k-point, among the states within 0.1 eV of the edge.", "Coordinates of k are in the reciprocal axes of the conventional cell.", "The remaining notes are on the crystal's structure and ground state.", "In a wide-gap oxide of Ti, V, Nb, Ta, Mo or W, the gap in r²SCAN is typically 0 to 15% below the measured edge of absorption, by our tests."], "values": {"electron_mass_mₑ": 1.6, "electron_masses_by_direction_mₑ": {"along b": 1.5, "at 11° from the normal to the ab plane": 1.6, "at 11° from a": 1.8}, "electron_density_of_states_mass_mₑ": 1.5, "effective_density_of_conduction_states_at_300_K_per_cm3": 4.8e+19, "conduction_bottom_at": "zone-boundary point k = (0, 1, 0)", "distance_to_the_next_conduction_band_eV": 0.39, "hole_mass_mₑ": 3.2, "hole_masses_by_direction_mₑ": {"along [101]": 1.9, "along b": 3.6, "at 9° from [10−1]": 7.9}, "hole_density_of_states_mass_mₑ": 5.6, "effective_density_of_valence_states_at_300_K_per_cm3": 3.3e+20, "valence_top_at": "near k = (0.54, 0.01, −0.4)", "distance_to_the_next_valence_band_eV": 0.11}, "structure": {"cell": {"a": 7.157, "b": 8.544, "c": 8.022, "beta": 118.54}, "sites": [["Zn", "4a", 0, 0, 0], ["Mo", "4e", 0, 0.3195, 0.25], ["O", "4e", 0, 0.8725, 0.25], ["O", "8f", 0.1212, 0.2034, 0.1449], ["O", "8f", 0.2014, 0.4356, 0.4254], ["H", "8f", 0.1243, 0.1973, 0.8036]], "relaxed_in": "r²SCAN", "starting_structure": "a calculated one from the Open Quantum Materials Database"}, "ground_state": {"method": "r²SCAN", "program": "dft", "energy_above_hull_meV_per_atom": 9, "magnetic_order": "none"}, "run_times": {"this_property": ["r²SCAN single point with band energies, 5 runs (18 atoms, 45 k-points): from 8 s (bands at 70 k-points) to 25 s (bands at 320 k-points) on 16 vCPUs (Intel Xeon), summing to 91 s.", "r²SCAN single point with band energies (18 atoms, 45 k-points, bands at 1 k-point): 14 s on 4 vCPUs (Intel Xeon).", "BoltzTraP2, band interpolation and Boltzmann transport (18 atoms, 5 bands, 549 irreducible k-points): 5 s on 4 vCPUs (Intel Xeon).", "Together these used 26 vCPU-minutes."]}}